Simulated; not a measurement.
{"formula": "Ba4PdO6", "space_group": "R-3c", "property": "relaxed structure and formation energy", "method": {"name": "r²SCAN", "program": "dft", "known_error": "On oxides and halides in our tests, it missed measured formation enthalpies by 0.07 eV per atom and volumes by 1% on average. Its competing phases and elements may have used any of our builds. Put on one zero, their energies agreed within 0.13 meV per atom in nine of ten, but about one magnetic run in fifty ended in another state."}, "notes": ["A learned potential took the relaxation's first steps, and DFT finished it. No distortion of lower symmetry was looked for, except any that an order of spins or orbitals brings, so the crystal may be unstable against one.", "The hull is built from a list of measured and predicted phases of these elements, in the same method. Most of those were relaxed by a learned potential and then loosely by DFT, which in a few left the potential's cell as it was.", "In our tests the cohesive energies of 22 transition metals missed by 0.4 eV per atom on average, and a compound carries its elements' errors in proportion.", "A label such as Ba1 counts that element's sites, in the structure's order.", "The formation energy is relative to bcc Ba, fcc Pd (ferromagnetic in r²SCAN, unlike the real metal; the moments lower that metal by about 10 meV per Pd atom) and O₂ molecules.", "Our list of phases has no other structure of this formula, so none was compared.", "The relaxed crystal is itself among the listed phases, one from the Materials Project.", "In our tests on compounds of Rh, Ir, Pd, Pt or Au with oxygen or a halogen, the gap in r²SCAN was typically 30 to 50% narrower than HSE06's, which may itself be too wide."], "structure": {"cell": {"a": 10.224, "c": 12.706}, "sites": [["Ba", "6a", 0, 0, 0.25], ["Ba", "18e", 0.3698, 0, 0.25], ["Pd", "6b", 0, 0, 0], ["O", "36f", 0.0216, 0.1766, 0.4058]], "relaxed_in": "r²SCAN", "before_relaxation": {"source": "a calculated one from the Materials Project", "space_group": "R-3c", "cell": {"a": 10.283, "c": 12.795}, "sites": [["Ba", "6a", 0, 0, 0.25], ["Ba", "18e", 0.3701, 0, 0.25], ["Pd", "6b", 0, 0, 0], ["O", "36f", 0.0217, 0.1764, 0.4061]]}}, "values": {"formation_energy_eV_per_atom": -2.316, "energy_above_hull_meV_per_atom": 0, "cohesive_energy_eV_per_atom": 4.98, "band_gap_eV": 1.66, "gap_is_direct": true, "least_direct_gap_eV": 1.66, "density_g_per_cm3": 6.51, "volume_Å3_per_atom": 17.43, "magnetic_order": "none", "dimensions_of_bonding": 3, "is_polar": false, "nearest_neighbours_Å": {"Pd–O": 2.08, "Ba–O": 2.61}, "neighbours": {"Ba1": "6 O at 2.61 Å [distorted BaO₆ trigonal prism]", "Ba2": "8 O at 2.73 to 2.88 Å", "Pd": "6 O at 2.08 Å [PdO₆ octahedron]", "O": "1 Pd at 2.08 Å and 5 Ba at 2.61 to 2.88 Å"}, "shortest_distances_of_other_pairs_Å": {"Ba–Pd": 3.18, "Ba–Ba": 3.78}, "lowest_mixture_of_other_formulas": [{"formula": "Ba5Pd2O9", "space_group": "P321", "share_of_atoms": 0.727, "formation_energy_eV_per_atom": -2.133, "structure_is_by_analogy": true}, {"formula": "BaO", "space_group": "Fm-3m", "share_of_atoms": 0.273, "formation_energy_eV_per_atom": -2.759, "structure_is_from": "the Materials Project"}], "energy_above_that_mixture_meV_per_atom": -12}, "notes_on_the_results": {"notes": ["Through its 6 O, Ba1 shares faces with 2 Pd, edges with 9 Ba, and corners with 6 Ba (Ba–O–Ba 173°). Through its 8 O, Ba2 shares faces with 4 Ba and 2 Pd, edges with 7 Ba, and corners with 6 Ba and 2 Pd. Through its 6 O, Pd shares faces with 8 Ba, and corners with 6 Ba.", "No moments survive from a start with parallel spins.", "The band gap is direct, at Γ."]}, "run_times": {"relaxation_and_ground_state": ["The learned potential PET-MAD, first guess at the structure, which DFT may not use (22 atoms): 9 s on 4 vCPUs (AMD EPYC).", "r²SCAN single point, 2 runs (22 atoms): 30 s (32 k-points, spin-polarised) and 37 s (108 k-points) on 4 vCPUs (Intel Xeon).", "r²SCAN relaxation (22 atoms, 32 k-points, 4 steps): 8 s on 16 vCPUs (AMD EPYC).", "r²SCAN single point with band energies (22 atoms, 32 k-points, bands at 23 k-points): 7 s on 16 vCPUs (AMD EPYC).", "r²SCAN single point with band energies (22 atoms, 32 k-points, bands at 3 k-points): 14 s on 4 vCPUs (AMD EPYC).", "Together these used 10 vCPU-minutes."]}}